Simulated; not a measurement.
{"formula": "CsRbK2OBr2", "space_group": "I4mm", "property": "relaxed structure and formation energy", "method": {"name": "r²SCAN+rVV10", "program": "dft"}, "notes": ["A learned potential took the relaxation's first steps, and DFT finished it. No distortion of lower symmetry was looked for, except any that an order of spins or orbitals brings, so the crystal may be unstable against one.", "The hull is built from a list of measured and predicted phases of these elements, in the same method. Most of those were relaxed by a learned potential and then loosely by DFT, which in a few left the potential's cell as it was.", "A label such as Br1 counts that element's sites, in the structure's order.", "Our list of phases has no other structure of this formula, so none was compared.", "The gap in r²SCAN+rVV10 is typically 20 to 30% too narrow, by our tests."], "structure": {"cell": {"a": 5.19, "c": 17.377}, "sites": [["Cs", "2a", 0, 0, 0], ["Rb", "2a", 0, 0, 0.3116], ["K", "4b", 0, 0.5, 0.1569], ["O", "2a", 0, 0, 0.1582], ["Br", "2a", 0, 0, 0.5208], ["Br", "2a", 0, 0, 0.7882]], "relaxed_in": "r²SCAN+rVV10", "before_relaxation": {"source": "a calculated one from the Open Quantum Materials Database", "space_group": "I4mm", "cell": {"a": 5.268, "c": 17.814}, "sites": [["Cs", "2a", 0, 0, 0], ["Rb", "2a", 0, 0, 0.3098], ["K", "4b", 0, 0.5, 0.1574], ["O", "2a", 0, 0, 0.1579], ["Br", "2a", 0, 0, 0.5185], ["Br", "2a", 0, 0, 0.7901]]}}, "values": {"formation_energy_eV_per_atom": -1.68, "energy_above_hull_meV_per_atom": 4, "cohesive_energy_eV_per_atom": 3.0, "band_gap_eV": 1.42, "gap_is_direct": true, "least_direct_gap_eV": 1.42, "density_g_per_cm3": 3.35, "volume_Å3_per_atom": 33.43, "magnetic_order": "none", "dimensions_of_bonding": 3, "is_polar": true, "nearest_neighbours_Å": {"K–O": 2.59, "Rb–O": 2.67, "Cs–O": 2.75, "K–Br": 3.45}, "neighbours": {"Cs": "1 O at 2.75 Å and 5 Br (1 at 3.68 and 4 at 3.69 Å) [CsOBr₅ octahedron, angles 84 to 96°]", "Rb": "1 O at 2.67 Å and 5 Br (1 at 3.63 and 4 at 3.69 Å) [RbOBr₅ octahedron, angles 84 to 96°]", "K": "2 O at 2.59 Å (179° apart) and 4 Br (2 at 3.45 and 2 at 3.51 Å) [KO₂Br₄ octahedron, angles 84 to 97°]", "O": "4 K at 2.59 Å, 1 Rb at 2.67 Å and 1 Cs at 2.75 Å", "Br1": "4 K at 3.51 Å, 1 Rb at 3.63 Å and 4 Cs at 3.69 Å", "Br2": "4 K at 3.45 Å, 1 Cs at 3.68 Å and 4 Rb at 3.69 Å"}, "shortest_distances_of_other_pairs_Å": {"K–K": 3.67, "Rb–K": 3.74, "Cs–K": 3.76}, "lowest_mixture_of_other_formulas": [{"formula": "Cs2K2OBr2", "space_group": "I4/mmm", "share_of_atoms": 0.5, "formation_energy_eV_per_atom": -1.705, "structure_is_by_analogy": true}, {"formula": "Rb2K2OBr2", "space_group": "I4/mmm", "share_of_atoms": 0.5, "formation_energy_eV_per_atom": -1.663, "structure_is_from": "Alexandria"}], "energy_above_that_mixture_meV_per_atom": 4}, "notes_on_the_results": {"notes": ["The formation energy is relative to bcc Cs, bcc Rb, bcc K, O₂ molecules and solid Br₂.", "No moments survive from a start with parallel spins.", "The band gap is direct, at Γ."], "on_the_method": {"known_error": "On compounds with a large volume per atom in our tests, it missed measured formation enthalpies by 0.06 eV per atom and volumes by 1.7% on average. Its competing phases and elements may have used any of our builds. Put on one zero, their energies agreed within 0.13 meV per atom in nine of ten, but about one magnetic run in fifty ended in another state."}}, "run_times": {"relaxation_and_ground_state": ["The learned potential PET-MAD, first guess at the structure, which DFT may not use (7 atoms): 12 s on 4 vCPUs (AMD EPYC).", "r²SCAN+rVV10 single point, 2 runs (7 atoms): 17 s (147 k-points) and 18 s (36 k-points, spin-polarised) on 4 vCPUs (Intel Xeon).", "r²SCAN+rVV10 relaxation (7 atoms, 36 k-points, 5 steps): 17 s on 4 vCPUs (Intel Xeon).", "r²SCAN+rVV10 single point with band energies, 2 runs (7 atoms, 36 k-points): 11 s (bands at 4 k-points) and 25 s (bands at 49 k-points) on 4 vCPUs (Intel Xeon).", "Together these used 6.7 vCPU-minutes."]}}